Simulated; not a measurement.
{"formula": "YPd3Al2", "space_group": "P6_3/mmc", "property": "Bader charges", "method": {"name": "r²SCAN, with Bader's analysis of the density", "program": "our DFT code", "known_error": "In our tests on over 100 crystals, our DFT code's and VASP's mean charges of an element differed by 0.01 e in the median, and by about 0.3 e at most, in perchlorates, where our DFT code's match a calculation with all the electrons."}, "notes": ["Sites are numbered by element in the order of the structure's list, and are given only where an element's atoms differ by 0.05 e or more.", "A Bader charge is not an oxidation state: in a salt it's usually smaller, and in an alloy it also counts how the atoms share the space.", "Our own script averages the atoms' charges, and gives any maximum of the density on a bond between two like atoms of a non-metal or metalloid to those atoms.", "Electrons between the atoms, as in an electride, count as an atom's unless the density has a maximum there."], "values": {"mean_charges_e": {"Y": 1.81, "Pd": -1.69, "Al": 1.63}, "charges_of_unlike_sites_e": {"Pd1": -1.31, "Pd2": -1.88}, "mean_basin_volumes_Å3": {"Y": 14.9, "Pd": 23.8, "Al": 8.4}}, "structure": {"cell": {"a": 4.329, "c": 12.695}, "sites": [["Y", "2b", 0, 0, 0.25], ["Pd", "2a", 0, 0, 0], ["Pd", "4f", "1/3", "2/3", 0.1262], ["Al", "4f", "1/3", "2/3", 0.573]], "relaxed_in": "r²SCAN", "starting_structure": "a calculated one from the Open Quantum Materials Database"}, "ground_state": {"method": "r²SCAN", "program": "our DFT code", "energy_above_hull_meV_per_atom": 0, "magnetic_order": "none"}, "run_times": {"this_property": ["Our DFT code, r²SCAN single point with Bader charges (12 atoms, 576 k-points): 15 s on 4 vCPUs (AMD EPYC)."]}}